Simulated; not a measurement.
{"formula": "BaCu2Se2", "space_group": "Pnma", "property": "point defect", "of": {"defect": "Cu on Ba's site"}, "method": {"name": "r²SCAN supercell at one k-point, searched from several starting structures in PBEsol, corrected for its size, and set against HSE06's band edges", "program": "VASP 6.6.1, with our DFT code for the band edges and the permittivity, and pydefect 0.10.1 for the correction"}, "notes": ["Charges from +1 to −3 were calculated, in a supercell of 60 atoms whose images lie 9.6 Å apart. There, at one mean-value k-point, away from Γ, VASP relaxed 17 defect structures with PBEsol, and then, with r²SCAN, the best at each charge that the defect held. A relaxation stops, often at its first step in the second functional, once it is predicted to gain under 4 meV more in the first or 8 meV in the second, and that gain is counted. One that runs out of steps may have up to 50 meV left. The size correction (after Kumagai and Oba) uses a static permittivity of 15.8 to 17.5 by axis.", "Where Cu has a partly filled d or f shell, its levels are less sure, since r²SCAN misplaces such a shell.", "Only the nearest neighbours are listed, so longer bonds may be left out.", "The remaining notes are on the crystal's structure and ground state.", "r²SCAN puts Cu's and Ag's filled d levels too high, so such a compound's gap is typically 0.6 to 1.1 eV too narrow, and can close."], "caution": "Some of these results are doubtful; see the notes after them.", "structure": {"cell": {"a": 9.576, "b": 4.198, "c": 10.783}, "sites": [["Ba", "4c", 0.2414, 0.25, 0.1772], ["Cu", "4c", 0.0555, 0.25, 0.8885], ["Cu", "4c", 0.0783, 0.25, 0.4572], ["Se", "4c", 0.341, 0.25, 0.4608], ["Se", "4c", 0.4788, 0.25, 0.8309]], "relaxed_in": "r²SCAN", "starting_structure": "a measured one from the Crystallography Open Database"}, "values": {"host_band_gap_eV": 1.69, "stable_charges": [0, -1, -3], "transition_levels": [{"charges": "0/-1", "above_valence_band_eV": 0.03, "below_conduction_band_eV": 1.66, "kind": "shallow acceptor"}, {"charges": "-1/-3", "above_valence_band_eV": 1.35, "below_conduction_band_eV": 0.33}], "formation_energy_with_fermi_level_at_valence_band_top_eV": {"0": 1.09, "-1": 1.11, "-3": 3.82}, "formation_energy_with_fermi_level_in_mid_gap_eV": 0.27, "growth_for_these_energies": {"favours_the_defect": "most", "chemical_potentials_from_elements_at_0_K_eV": {"Cu": 0.0, "Ba": -4.3}, "in_equilibrium_with": ["elemental Cu", "solid BaSe from the Materials Project", "solid Cu₃Se₂ from the Materials Project"]}}, "ground_state": {"method": "r²SCAN", "program": "our DFT code", "energy_above_hull_meV_per_atom": 1, "magnetic_order": "none"}, "notes_on_the_results": {"notes": ["Aligned by the mean electrostatic potential, HSE06's valence-band top lies 0.58 eV below r²SCAN's, and its conduction-band bottom 0.12 eV above r²SCAN's, whose gap is 0.98 eV with the supercell's settings. Unless it is said below, a deep level stays put while those edges move, so its depth changes by that edge's shift.", "The level (0/−1) is shallow: no deeper state of its hole was found by a search that began in PBEsol, and a hydrogen-like model with a calculated band mass of 0.51 free-electron masses binds it by roughly 0.025 eV. The level (−1/−3) takes more than one electron at once (negative U), and there the charge −2 lies 0.16 eV higher.", "At a charge of −1, it has 3 Se at 2.43 to 2.49 Å and 5 Cu at 2.61 to 3.70 Å, where Ba had 7 Se at 3.20 to 3.41 Å and 9 Cu at 3.40 to 3.66 Å (of which 4 Cu are now 3.90 to 5.17 Å away and 4 Se are now 4.43 to 4.46 Å away), and lies 1.8 Å off the site. At a charge of −3, it has 8 Cu at 2.36 to 3.78 Å and 2 Se at 2.59 to 2.64 Å, where Ba had 7 Se at 3.20 to 3.41 Å and 9 Cu at 3.40 to 3.66 Å (of which 1 Cu is now 4.70 Å away and 5 Se are now 3.62 to 4.65 Å away), and lies 1.1 Å off the site, and one Cu atom has moved 2.9 Å towards the defect's site.", "At a charge of −3 the defect can capture a hole from the valence-band top, which frees 1.19 eV. Its luminescence isn't settled, since its level (−2/−3) turns on whether one of its orbitals moves with a band edge, which is in doubt, so these numbers are only for information. The atoms then move, by 9.5 amu^½ Å in mass-weighted distance, and give 0.38 eV to phonons, so the emission peaks at 0.81 eV. Of that relaxation, 0.10 eV is the correction for the cell's size, mostly for the ions' polarisation beyond it. The motion and its forces are only those within the cell. By the forces that set off that motion, the phonons' mean energy is 10 meV, and so the Huang–Rhys factor is 36. That makes the band 0.15 eV wide at half its height in the cold, and 0.33 eV at 300 K. The two states' parabolas cross 0.44 eV up, which is the classical barrier to capture without light. Any error in HSE06's gap passes into these energies. This capture is at the level (−2/−3), 1.19 eV above the valence-band top and 0.50 eV below the conduction-band bottom. That isn't among the levels above, since the state at a charge of −2 misses being stable by 0.16 eV where it comes nearest. In that state, with one unpaired electron and 61% of the atoms' spin on six Cu and two Se, it has 7 Cu at 2.43 to 3.50 Å and 2 Se at 2.52 to 2.79 Å, where Ba had 7 Se at 3.20 to 3.41 Å and 9 Cu at 3.40 to 3.66 Å (of which 2 Cu are now 4.04 to 4.62 Å away and 5 Se are now 3.58 to 4.46 Å away), and lies 1.1 Å off the site, and one Cu atom has moved 2.7 Å towards the defect's site.", "These numbers aren't settled, and are only for information. With the Fermi level at the valence-band top, the formation energy came out at 2.63 eV at a charge of −2.", "With the Fermi level less than 0.57 eV below the conduction-band bottom its energy is below zero, so it would form until it had pushed the Fermi level back.", "The remaining notes are on the crystal's structure and ground state.", "An estimate puts this formula's other structure higher. It rests on a stored DFT result in our DFT code's r²SCAN+D3, shifted by a fit to the scale of our DFT code's r²SCAN. Only the shift depends on a structure that a learned potential relaxed."], "on_the_method": {"known_error": "This sort of defect wasn't checked systematically, but donors' levels deeper than 0.1 eV were 0.4 eV from measured ones on average, and anion vacancies' 0.6 eV; formation energies were 0.5 eV off for Schottky and Frenkel pairs, nearly all in halides, and a like calculation of neutral oxygen vacancies was 0.8 eV off."}}, "run_times": {"this_property": ["Our DFT code, r²SCAN single point (20 atoms, 24 k-points): 17 s on 4 vCPUs (AMD EPYC).", "Our DFT code, HSE06 single point (20 atoms, 63 k-points): 2.5 min on 32 vCPUs (AMD EPYC).", "Our DFT code, r²SCAN single point with band energies (20 atoms, 63 k-points, bands at 4 k-points): 33 s on 4 vCPUs (AMD EPYC).", "Our DFT code, r²SCAN DFPT Γ-point phonons, permittivity and Born charges with their ground state (20 atoms, 60 k-points, 220-point k-mesh for the density and further k-points of its own for the field's response): 11 min on 16 vCPUs (AMD EPYC).", "pydefect, finite-size charge corrections, 20 runs: 2 to 4 s each on 4 vCPUs (Intel Xeon), summing to 54 s.", "Its runs, timed or not, include those on the perfect crystal, and any on an element, but not those behind its hull of competing phases."]}}